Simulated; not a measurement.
{"formula": "CdZnTe2", "space_group": "R3m", "property": "point defect", "of": {"defect": "In on Cd's site"}, "method": {"name": "HSE06 supercell at one k-point, with the atoms held where r²SCAN+rVV10 left them after a search in PBEsol, and corrected for its size", "program": "VASP 6.6.1, with our DFT code for the band gap and the permittivities, and pydefect 0.10.1 for the correction", "known_error": "Twenty donors' levels were 0.13 eV from measured ones on average, but the eight deeper than 0.1 eV were 0.3 off and the worst 1.2."}, "notes": ["Charges from +1 to −1 were calculated, in a supercell of 48 atoms whose images lie 11.8 Å apart. There, at one mean-value k-point, away from Γ, VASP relaxed twelve defect structures with PBEsol, and then, with r²SCAN+rVV10, the best at each charge that the defect held. A relaxation stops, often at its first step in the second functional, once it is predicted to gain under 4 meV more in the first or 8 meV in the second, and that gain is counted. One that runs out of steps may have up to 50 meV left. The size correction (after Kumagai and Oba) uses a static permittivity of 10.5 to 10.7 by axis.", "Only the nearest neighbours are listed, so longer bonds may be left out.", "A shallow level's depth isn't the hybrid's own, since the model takes its mass and permittivity from the study in r²SCAN.", "The remaining notes are on the crystal's structure and ground state.", "The gap in r²SCAN+rVV10 is typically 20 to 30% too narrow, by our tests.", "With spin–orbit coupling a gap in r²SCAN+rVV10 is usually too narrow, so it needn't be nearer the real one than the gap without."], "structure": {"cell": {"a": 4.446, "c": 21.933}, "sites": [["Cd", "3a", 0, 0, 0], ["Zn", "3a", 0, 0, 0.4977], ["Te", "3a", 0, 0, 0.128], ["Te", "3a", 0, 0, 0.6176]], "relaxed_in": "r²SCAN+rVV10", "starting_structure": "a calculated one from the Alexandria database"}, "values": {"host_band_gap_eV": 1.69, "stable_charges": [1, 0], "transition_levels": [{"charges": "+1/0", "above_valence_band_eV": 1.67, "below_conduction_band_eV": 0.01, "kind": "shallow donor"}]}, "ground_state": {"method": "r²SCAN+rVV10", "program": "our DFT code", "energy_above_hull_meV_per_atom": 21, "magnetic_order": "none"}, "notes_on_the_results": {"notes": ["VASP then ran HSE06 on three of the defect's structures and on the perfect cell, with the atoms held. Those are the states that were stable in r²SCAN or might become so, and the hybrid hasn't tested any other charge. The valence-band top is the perfect cell's highest level, moved by r²SCAN's step from its k-point to the true top, and the gap of 1.7 eV is HSE06's by our DFT code. These values leave out spin–orbit coupling, which narrows the ground state's gap by 0.27 eV.", "As the Fermi level rises through the gap, the defect's charge goes from +1 to 0. (+1/0) is shallow: no deeper state of its electron was found, and a hydrogen-like model with a calculated band mass of 0.12 free-electron masses binds it by roughly 0.015 eV. No negative state was found to be stable in the gap (though the crossing (+1/−1) lies only 0.10 eV inside the conduction band).", "Counting from the valence-band top, the study from r²SCAN+rVV10's energies, in the same gap, has (+1/−1) at 1.66 eV.", "At a charge of +1, it has 4 Te at 2.76 to 2.81 Å, where Cd had 4 Te at 2.79 Å.", "The remaining notes are on the crystal's structure and ground state.", "Another structure of this formula, one from the Materials Project in space group I-42d, lies 18 meV per atom below the crystal."]}, "run_times": {"this_property": ["Our DFT code, r²SCAN single point, 2 runs (4 atoms): 6 s (108 k-points) and 7 s (338 k-points) on 4 vCPUs (AMD EPYC).", "Our DFT code, r²SCAN single point with band energies, 3 runs (4 atoms): from 4 s (108 k-points, bands at 3 k-points) to 15 s (196 k-points, bands at 4 k-points) on 4 vCPUs (AMD EPYC), summing to 27 s.", "Our DFT code, HSE06 single point (4 atoms, 108 k-points): 17 s on 16 vCPUs (AMD EPYC).", "Our DFT code, r²SCAN DFPT Γ-point phonons, permittivity and Born charges with their ground state (4 atoms, 196 k-points, 784-point k-mesh for the density and further k-points of its own for the field's response): 33 s on 16 vCPUs (AMD EPYC).", "pydefect, finite-size charge corrections, 18 runs: 2 to 4 s each on 4 vCPUs, summing to 55 s.", "Its runs, timed or not, include those on the perfect crystal, and the semilocal search for the defect's structures."]}}